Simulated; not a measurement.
{"series": "Defects on a site of N in WC-type TaN", "what_changes": "the guest", "about": "These values are gathered from the members' own records, and the series may have further members that aren't given here. A pair of members is compared in the methods that have both. The methods disagree on it if two put it in opposite orders, each by more than any stated margin, and it's otherwise too close to tell if one is within that margin. Signs are counted likewise. A percentage is null where the mean size is within the margin. Agreement between methods doesn't show that they're right.", "quantities": [{"quantity": "the relaxation volume, in Å³", "methods_and_checks": ["Plane-wave PAW DFT, from supercells' stresses, with each method on its own lattice. On about 4×4×4 k-points the main method (PBEsol, or RPBE in Fe, Co and Ni) missed 63 measured volumes of solutes and vacancies in elemental metals by just over 25% of their mean size on average, with every clear sign right, which narrowly fails a mark that was set beforehand. It was worst in iron and for both vacancies that were checked, whose contractions came out about twice the measured ones. No compound was checked. The series' departures from straight lines depend on the k-mesh, and are unsure."], "members": [{"member": "B on a site of N", "PBEsol": 3.3, "r²SCAN": 3.8, "RPBE": 3.8}, {"member": "C on a site of N", "PBEsol": 1.4, "r²SCAN": 1.6, "RPBE": 1.5}, {"member": "Cl on a site of N", "PBEsol": 8.2, "r²SCAN": 8.7, "RPBE": 9.1}, {"member": "F on a site of N", "PBEsol": 3.2, "r²SCAN": 3.1, "RPBE": 4.1}, {"member": "H on a site of N", "PBEsol": 1.1, "r²SCAN": 1.4, "RPBE": 1.5}, {"member": "O on a site of N", "PBEsol": 0.3, "r²SCAN": 0.3, "RPBE": 0.6}, {"member": "S on a site of N", "PBEsol": 8.6, "r²SCAN": 9.0, "RPBE": 9.2}, {"member": "Si on a site of N", "PBEsol": 11.8, "r²SCAN": 12.3, "RPBE": 12.8}, {"member": "a vacancy of N", "PBEsol": -0.4, "r²SCAN": -0.2, "RPBE": -0.2}], "agreement": {"margin": 0.7, "all methods": {"on_each_member's_sign": {"agree": 7, "disagree": 0, "too_close_to_tell": 2}, "on_each_pair's_order": {"agree": 32, "disagree": 0, "too_close_to_tell": 4}}, "r²SCAN against PBEsol": {"on_each_member's_sign": {"agree": 7, "disagree": 0, "too_close_to_tell": 2}, "on_each_pair's_order": {"agree": 32, "disagree": 0, "too_close_to_tell": 4}, "mean_difference": 0.278, "mean_absolute_difference_as_percent_of_the_mean_size": 7.0, "mean_absolute_difference_in_changes_between_members_as_percent_of_their_mean_size": 5.2}, "RPBE against PBEsol": {"on_each_member's_sign": {"agree": 7, "disagree": 0, "too_close_to_tell": 2}, "on_each_pair's_order": {"agree": 32, "disagree": 0, "too_close_to_tell": 4}, "mean_difference": 0.544, "mean_absolute_difference_as_percent_of_the_mean_size": 12.8, "mean_absolute_difference_in_changes_between_members_as_percent_of_their_mean_size": 7.9}}}]}